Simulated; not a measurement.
{"property": "capture of carriers at a defect's level", "host": "4H-SiC", "formula": "SiC", "space_group": "P6_3mc", "defect": "Ga on a site of Si next to Ge on a site of Si", "symbol": "Ga_Si–Ge_Si", "level": "(0/-1)", "lies_on": "the hexagonal site of Si and the hexagonal site of Si", "series": ["Capture at the levels of Ga_Si–Ge_Si in 4H-SiC", "Capture at the (0/-1) level of Ga_Si in 4H-SiC, alone and with a neighbouring defect", "Capture at the (0/-1) level of Ge_Si in 4H-SiC, alone and with a neighbouring defect"], "method": "Every value is calculated by DFT, and not measured, in our plane-wave PAW DFT code. Each is under its method's name: the screened hybrid HSE06; DD-r²SCAN, which is r²SCAN with a share of 1/ε∞ = 0.151 of unscreened exact exchange; the middle-range hybrid HISS; or plain r²SCAN, whose gap is too narrow. The cell has 160 sites, on r²SCAN's lattice, with a shifted 2×2×2 k-mesh and smooth cutoffs centred on 390 eV (HSE06, DD-r²SCAN, HISS and r²SCAN). Each charge's start came from a search of many sites, shapes and spins in r²SCAN and HSE06, on an earlier build. HSE06 relaxed those starts. To find two states that a downhill path joins, one charge's structure is then given the other charge and relaxed. Each method relaxed both states at those spins, and followed each along the line through the minima, with closed shells kept unpolarised. Lower electronic states were searched for at both minima's structures, and not at the other points. The points take a looser SCF tolerance than the default, which moved a test's energy by under 0.2 meV. Where the carrier leaves its orbital on the defect, the difference of the two curves is extended as a straight line. Levels have Kumagai and Oba's correction (Phys. Rev. B 89, 195205), and count from that method's own band edges. The ions beyond the cell are added, as a second vibration that a point charge displaces, to the relaxation energies, Huang–Rhys factors, light, barriers and cross-sections. Cross-sections follow Alkauskas, Yan and Van de Walle (Phys. Rev. B 90, 075202), on each method's anharmonic curves. All take HSE06's electron–phonon coupling with the bands within 26 meV of the edge, uncorrected for the cell's charge, and a point charge's Sommerfeld factor at HSE06's harmonic mean mass. That analysis is by our own code. There is no spin–orbit coupling, dispersion term, vibrational entropy or narrowing of the gap by vibrations.", "lab_check": {"result": "This kind missed most of the marks that were set before it was compared with measurements. Only its levels passed. The figures are HSE06's, mostly for Si, Ge and GaN, and no gate oxide or silicon nitride was checked.", "levels": "Passed in HSE06 and DD-r²SCAN, and missed in the other two. 55 of 57 were found, and missed by 0.13 eV on average (10% of the gap), and by up to 0.67. DD-r²SCAN's missed by 0.13, HISS's by 0.18 and r²SCAN's by 0.28. Differences within a host missed by 0.14 eV, which is 90% of their mean size, though those over 0.2 eV had the right sign in 93% of pairs. The only three in oxides (Ga₂O₃ and ZnO) were all about 0.4 eV too shallow (34 to 71% of their depth). HSE06's gaps of GaN and AlN are 8% too narrow, and the other hybrids' 5 to 16% too wide. Oxides' gaps may be further off.", "relaxation_energies": "Missed. 20 were too large by 0.17 eV on average (53% of the measured mean), as an offset and not a factor, and the other hybrids' were larger still. In GaN about 0.07 eV of that comes from how the measured ones are defined. Changes within a host were good to 28%, and those over 0.1 eV had the right sign in 96% of pairs. Ten phonon energies were 37% too low, largely as they leave out the ions beyond the cell.", "light": "Missed. All 16 energies were too low, by 0.45 eV on average (17%; DD-r²SCAN's missed by 12% and HISS's by 11%) and by up to 1.3 in ZnO, though changes over 0.2 eV within a host all had the right sign. Ten widths in GaN were within 11% on average, but their order was unreliable.", "cross_sections": "Missed badly. 30 of 44 got a value. The 16 that release under three times their relaxation energy were off by a median factor of 10, and by up to 10⁵. The other 14 were off by a median factor of about 6,000, and by up to 10¹⁰ or more, nearly all too low, as were all 7 at attractive centres.", "barriers": "Missed. The cross-sections' own had a value for only 11, which missed by 0.02 eV on average, or as much as their size. Of the 16 classical barriers on the curves, 8 were under 0.1 eV, and the rest were 0.12 to 2.3 eV. So a high barrier or a small cross-section here doesn't show that the real capture is slow."}, "known_error": "A random sample, of 69 levels of 25 defects, was repeated in HSE06 in a cell about twice as large, at one k-point. In gaps over 2 eV the levels moved by 0.3% of the gap on average, the relaxation energies by 1.5% of their mean and the barriers by 5% of theirs. In narrower gaps those were 1.3%, 7% and 27%, the last mostly in a few cases. Cross-sections typically moved under twofold, but at worst by over 10⁵ (in Ge). By the later, fuller set of those repeats, about one in nine distances between the minima, and one in seven Huang–Rhys factors, moved by 10% or more. Searching 26 crossings in all coordinates changed their barriers by about 20% of their mean, and lowered 5 by over 0.1 eV. In a small cell, VASP's HSE06 repeated 172 sums of the two relaxation energies to 0.3% of their mean in the wider gaps, and to 0.5% in the narrower. In one more it ended in another electronic state, and was 55% higher. A barrier that rests on an extended curve is rough. Searching 61 defects again, with three times the random moves, found a lower state at 7 of their 183 stable charges (4%).", "definitions": "Q is the mass-weighted distance along the straight line from the higher charge's minimum (x = 0) to the lower's (x = 1). A charge's relaxation energy is its energy at the other's structure above its own minimum. Its phonon energy is from the cell's curvature along Q about that minimum, and its Huang–Rhys factor counts the phonons in its relaxation. A barrier on the curves is the least classical energy at which the two states meet, with the carrier at its band's edge. Tunnelling or a crossing off the line can make a real activation energy far lower, and a repulsive centre's field adds to it. Marcus's is (released − λ)²/4λ, for the mean relaxation energy λ, where the two are within twofold. A capture is inverted if it releases more than the final charge's relaxation energy. Light's energies are vertical ones, between the level and that band's edge. They're given where they lie in the gap and both charges keep the carrier on the defect, and don't show that it glows. A width is at half height, for a Gaussian. It takes one vibration along the line for all those in the cell, and so is narrower than they would give wherever soft and stiff ones both take part. A cross-section is for direct capture by many phonons alone, into one final structure, and is the coefficient over √(3kT/m), with the density-of-states mass. It leaves out capture through excited or hydrogen-like states, other vibrations, Auger capture and light, so a real one can be far larger. The carrier is taken to be in its band, though many oxides trap holes by themselves. A host's atom between the sites, with an empty site beside it, has sometimes just swung aside by about 1 Å, with its bonds whole. A small v is a vacancy.", "notes_with_values_in_HSE06_unless_they_name_another_method": ["Some of these results are doubtful; see the notes after them."], "band_gap_eV": {"HSE06": 3.14, "DD-r²SCAN": 3.5, "HISS": 3.68, "r²SCAN": 2.61}, "level_above_valence_band_eV": {"HSE06": 0.21, "DD-r²SCAN": 0.35, "HISS": 0.36, "r²SCAN": 0.16}, "distance_between_the_minima_u½Å": {"HSE06": 0.73, "DD-r²SCAN": 0.79, "HISS": 1.19, "r²SCAN": 0.19}, "longest_move_of_an_atom_Å": {"HSE06": 0.06, "DD-r²SCAN": 0.07, "HISS": 0.11, "r²SCAN": 0.01}, "part_of_each_relaxation_energy_from_ions_beyond_the_cell_eV": 0.09, "states": [{"charge": 0, "net_spin_μB": 1, "structure_in_HSE06": "One Ge lies on a 4-fold site of Si, with 4 C at 1.92 to 1.96 Å. One Ga lies on a 4-fold site of Si, with 4 C at 1.97 to 2.11 Å. Those two atoms are 3.12 Å apart.", "relaxation_energy_eV": {"HSE06": 0.12, "DD-r²SCAN": 0.14, "HISS": 0.26}, "phonon_energy_meV": {"HSE06": 40, "DD-r²SCAN": 40, "HISS": 41}, "Huang_Rhys_factor": {"HSE06": 1.5, "DD-r²SCAN": 1.9, "HISS": 4.8}}, {"charge": -1, "net_spin_μB": 0, "structure_in_HSE06": "One Ge lies on a 4-fold site of Si, with 4 C at 1.92 to 1.97 Å. One Ga lies on a 4-fold site of Si, with 4 C at 1.99 to 2.01 Å. Those two atoms are 3.10 Å apart.", "relaxation_energy_eV": {"HSE06": 0.29, "DD-r²SCAN": 0.32, "HISS": 0.55}, "phonon_energy_meV": {"HSE06": 58, "DD-r²SCAN": 58, "HISS": 55}, "Huang_Rhys_factor": {"HSE06": 4.2, "DD-r²SCAN": 4.8, "HISS": 9.1}}], "electron_capture": {"reaction": "Ga_Si–Ge_Si(0) + e⁻ → Ga_Si–Ge_Si(-1)", "centre": "neutral", "energy_released_eV": {"HSE06": 2.93, "DD-r²SCAN": 3.16, "HISS": 3.32, "r²SCAN": 2.45}, "barrier_on_the_curves_eV": {"HSE06": "over 2.5", "DD-r²SCAN": "over 2.5", "HISS": "over 2.5"}, "emitted_light_eV": {"HSE06": 2.64, "DD-r²SCAN": 2.83, "HISS": 2.77}, "its_width_at_0_K_eV": {"HSE06": 0.38, "DD-r²SCAN": 0.39, "HISS": 0.46}, "absorbed_light_that_frees_the_carrier_eV": {"HSE06": 3.05, "DD-r²SCAN": 3.29, "HISS": 3.57}, "doubts_on_the_cross_section": "In HSE06 the capture releases over three times its relaxation energy, where one vibration gives far too little, and other routes usually take over.", "direct_multiphonon_cross_section_at_300_K_cm²": {"HSE06": "under 1e-24", "DD-r²SCAN": "under 1e-24", "HISS": "under 1e-24"}, "in_HSE06": {"coupling_eV_per_u½Å": 0.013, "coupling_taken_at": "Ga_Si–Ge_Si(0)", "Sommerfeld_factor_at_300_K": 1.0}}, "hole_capture": {"reaction": "Ga_Si–Ge_Si(-1) + h⁺ → Ga_Si–Ge_Si(0)", "centre": "attractive", "energy_released_eV": {"HSE06": 0.21, "DD-r²SCAN": 0.35, "HISS": 0.36, "r²SCAN": 0.16}, "barrier_rests_on_an_extended_curve_in": "HSE06, DD-r²SCAN and HISS", "barrier_on_the_curves_eV": {"HSE06": 0.0, "DD-r²SCAN": 0.05, "HISS": 0.0}, "emitted_light_eV": {"HSE06": 0.09, "DD-r²SCAN": 0.21, "HISS": 0.11}, "absorbed_light_that_frees_the_carrier_eV": {"HSE06": 0.5, "DD-r²SCAN": 0.67, "HISS": 0.91}, "doubts_on_the_cross_section": "A value over 2.6e-14 cm² passes what s-wave scattering allows at 300 K, so it only shows that the capture is very fast.", "direct_multiphonon_cross_section_at_300_K_cm²": {"HSE06": 1.9e-12, "DD-r²SCAN": 1.1e-12, "HISS": 4.3e-12}, "its_range_among_the_hybrids_in_decades": 0.6, "in_HSE06": {"coupling_eV_per_u½Å": 0.22, "coupling_taken_at": "Ga_Si–Ge_Si(0)", "Sommerfeld_factor_at_300_K": 13.0, "coefficient_at_300_K_cm³_per_s": 1.7e-05, "cross_section_cm²": {"150 K": 3.8e-12, "450 K": 1.2e-12}, "its_activation_energy_near_300_K_eV": -0.03}}, "agreement_between_methods": {"the_level_lies": {"in the gap's lower half": "HSE06, DD-r²SCAN, HISS and r²SCAN"}, "the_lower_barrier_on_the_curves_is": {"the hole's": "HSE06, DD-r²SCAN and HISS"}, "the_electron's_capture_is": {"inverted": "HSE06, DD-r²SCAN and HISS"}, "the_hole's_capture_is": {"inverted": "HSE06, DD-r²SCAN and HISS"}, "range_of_λ_among_the_hybrids_as_percent_of_its_mean": 71}, "atoms_in_HSE06": {"orbital_that_takes_the_carrier": "By Löwdin's projections at x = 0.5 and one k-point, which can make like atoms differ, it has 21% on C7 (mostly p), 6% on C8 (mostly p), 6% on C5 (mostly p), 6% on Ga1 (mostly p) and 6% on C1 (mostly p), and 16% on the half of the atoms that is furthest from the defect.", "bonds_and_near_distances_that_change_most_Å_from_0_to_-1": ["C7–Ga1 2.109 → 1.999", "C6–Ga1 1.978 → 2.006", "C1–Si2 1.858 → 1.833", "Si1–C5 1.867 → 1.842", "C1–Ga1 1.965 → 1.987", "Si3–C7 1.863 → 1.844"], "columns": "atom | place at x = 0, in Å from the defect's middle | move to x = 1, in Å | moments at x = 0 and 1, in μB | Bader charges likewise", "nearest_atoms": ["Ge1 | -1.56 0.02 -0.01 | 0.01 0.00 0.00 | 0.00 0.00 | 1.60 1.59", "Ga1 | 1.56 -0.02 0.01 | 0.00 0.06 -0.02 | 0.06 0.00 | 1.31 1.33", "C1 | -0.04 -0.92 -0.71 | 0.00 -0.02 0.01 | 0.04 0.00 | -2.27 -2.33", "C2 | -3.15 -0.89 -0.67 | 0.00 0.00 0.00 | 0.00 0.00 | -2.57 -2.58", "C3 | -1.54 1.88 -0.67 | 0.01 0.00 0.00 | 0.01 0.00 | -2.56 -2.56", "C4 | -1.54 0.04 1.95 | 0.00 0.00 0.00 | 0.00 0.00 | -2.56 -2.56", "C5 | 3.19 -0.89 -0.69 | -0.01 -0.02 0.01 | 0.05 0.00 | -2.60 -2.66", "C6 | 1.54 0.04 1.99 | 0.00 -0.01 0.01 | 0.03 0.00 | -2.60 -2.66", "C7 | 1.54 1.96 -0.70 | 0.00 -0.05 0.02 | 0.25 0.00 | -2.43 -2.66", "Si1 | 3.09 -2.63 -0.02 | 0.00 0.00 -0.01 | 0.01 0.00 | 2.85 2.86", "Si2 | 0.00 -2.64 -0.02 | 0.00 0.00 0.00 | 0.01 0.00 | 2.86 2.87", "Si3 | -0.01 2.72 0.00 | 0.03 0.01 -0.02 | 0.03 0.00 | 2.86 2.87", "Si4 | 1.54 1.81 -2.56 | 0.00 0.02 0.03 | 0.02 0.00 | 2.87 2.87", "C8 | 0.00 4.50 -0.65 | 0.00 0.00 0.00 | 0.05 0.00 | -2.82 -2.88", "C9 | 3.08 4.49 -0.64 | 0.01 0.01 0.00 | 0.04 0.00 | -2.82 -2.87"]}, "curves_in_HSE06": {"columns": "x | Q in u½Å | the cell's energy in eV above its own minimum, of Ga_Si–Ge_Si(0) | of Ga_Si–Ge_Si(-1). Brackets mark a point that the curve leaves out, as one charge's electrons are changing their state there or before it, and a dash one that wasn't obtained.", "points": ["-4.50 | -3.28 | 2.595 | 4.985", "-3.33 | -2.43 | 1.400 | 3.230", "-2.24 | -1.63 | 0.613 | 1.885", "-1.22 | -0.89 | 0.174 | 0.928", "0.00 | 0.00 | 0.000 | 0.200", "0.25 | 0.18 | 0.006 | 0.114", "0.50 | 0.36 | 0.022 | 0.051", "0.75 | 0.55 | (0.034) | 0.013", "1.00 | 0.73 | (0.032) | 0.000", "1.83 | 1.33 | (0.195) | 0.150", "2.63 | 1.92 | (0.667) | 0.622", "3.40 | 2.48 | (1.467) | 1.426", "4.16 | 3.03 | (2.667) | 2.635"]}, "host_crystal": {"primitive_cell_Å": ["3.0779 0.0000 0.0000", "-1.5390 2.6655 0.0000", "0.0000 0.0000 10.0772"], "supercell_matrix": [[0, 4, 0], [2, -1, -1], [-5, -2, 0]], "nearest_image_Å": 12.3, "means_over_directions_in_r²SCAN": {"optical_permittivity": 6.64, "static_permittivity": 10.0, "mean_longitudinal_optical_phonon_meV": 121}, "masses_of_one_band_and_valley_in_HSE06": {"electron": {"density_of_states": 0.35, "harmonic_mean": 0.34}, "hole": {"density_of_states": 1.6, "harmonic_mean": 0.68}}}, "notes_on_the_results": {"notes_with_values_in_HSE06_unless_they_name_another_method": ["In the search for starts this pair at 0 and -1 lay above its separated parts at every Fermi level, so there it isn't bound, and would last only while they can't move.", "In HSE06, DD-r²SCAN and HISS the carrier changes its orbital on the defect between the minima. The curves keep to one orbital, so barriers beyond that change are less sure.", "In r²SCAN Ga_Si–Ge_Si(0) has a partly filled level, so its values are less sure.", "In r²SCAN the two states didn't keep one localised orbital and their own minima along the line, so there are no curves."]}, "run_times": ["HSE06 relaxation and search for lower electronic states in our DFT code, 3 runs (160 atoms): 19 to 28 s each on one H100.", "HSE06 in our DFT code: both charges' relaxations, the points of both curves, and the searches for lower electronic states (160 atoms): 181 s on one H100.", "HSE06 relaxation of the perfect supercell, and band edges in the primitive cell, in our DFT code (160 atoms): 12 s on one H200.", "HSE06 electron–phonon couplings with the band edges in our DFT code (160 atoms): 125 s on one H100.", "DD-r²SCAN in our DFT code: both charges' relaxations, the points of both curves, and the searches for lower electronic states (160 atoms): 210 s on one H100.", "DD-r²SCAN relaxation of the perfect supercell, and band edges in the primitive cell, in our DFT code (160 atoms): 15 s on one H100.", "HISS in our DFT code: both charges' relaxations, the points of both curves, and the searches for lower electronic states (160 atoms): 220 s on one H100.", "HISS relaxation of the perfect supercell, and band edges in the primitive cell, in our DFT code (160 atoms): 33 s on one H200.", "r²SCAN in our DFT code: both charges' relaxations, the points of both curves, and the searches for lower electronic states (160 atoms): 924 s on 32 vCPUs (Intel Xeon Platinum 8488C).", "r²SCAN relaxation of the perfect supercell, and band edges in the primitive cell, in our DFT code (160 atoms): 17 s on 32 vCPUs (AMD EPYC)."]}